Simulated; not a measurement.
{"formula": "Pb2O3", "space_group": "P2_1/c", "property": "relaxed structure and ground state", "method": {"name": "PBE", "program": "dft", "in_general": "The crystal is relaxed with density functional theory in a plane-wave PAW code, using PBE, a GGA functional, with spin. DFT starts from a learned potential's guess (PET-MAD or PET-OMat) where that lies near the starting structure, and from the starting structure too where the guess goes far. A few collinear magnetic orders are tried wherever a moment survives, and the relaxation keeps the starting symmetry unless such an order lowers it. All this is at 0 K, for perfectly ordered crystals, without zero-point energy, spin–orbit coupling, a Hubbard U or long-range dispersion forces.", "caveats": ["Spin–orbit coupling, which is left out, may narrow or close this gap. In our tests on 186 insulators with lead, pooled over methods from PBE and r²SCAN to hybrids and G₀W₀, it took 0.3 eV off the gap in the median, and up to 1.4."]}, "structure": {"cell": {"a": 7.701, "b": 5.761, "c": 7.968, "beta": 112.68}, "sites": [["Pb", "4e", 0.0882, 0.2457, 0.1154], ["Pb", "4e", 0.3851, 0.7446, 0.8483], ["O", "4e", 0.067, 0.0662, 0.3595], ["O", "4e", 0.1901, 0.5918, 0.5507], ["O", "4e", 0.3685, 0.1294, 0.7623]], "relaxed_in": "PBE", "starting_structure": "a calculated one from the Materials Project", "before_relaxation": {"space_group": "P2_1/c", "cell": {"a": 7.601, "b": 5.681, "c": 7.851, "beta": 112.93}, "sites": [["Pb", "4e", 0.0886, 0.2456, 0.1171], ["Pb", "4e", 0.3877, 0.7417, 0.8539], ["O", "4e", 0.0663, 0.0675, 0.3596], ["O", "4e", 0.1906, 0.5912, 0.5504], ["O", "4e", 0.3687, 0.1269, 0.7651]]}}, "values": {"volume_Å3_per_atom": 16.31, "density_g_per_cm3": 9.42, "formation_energy_eV_per_atom": -0.94, "band_gap_eV": 1.05, "least_direct_gap_eV": 1.15, "magnetic_order": "none"}, "notes_on_the_results": {"notes": ["Relaxed Pb₂O₃: space group P2_1/c, 20 atoms in the primitive cell, 16.31 Å³ per atom, 9.42 g/cm³", "Neighbours: Pb1 has 6 O at 2.14 to 2.26 Å [PbO₆ octahedron, angles 80 to 98°]. Pb2 has 4 O at 2.31 to 2.76 Å [PbO₄, with angles of 80 to 165°; 2 more O at 3.04 to 3.06 Å]. O1 has 3 Pb (1 at 2.25 and 2 at 2.26 Å). O2 has 4 Pb (3 at 2.22 to 2.43 and 1 at 2.76 Å). O3 has 3 Pb (1 at 2.14, 1 at 2.31 and 1 at 2.47 Å). The shortest Pb–Pb distance is 3.36 Å.", "Formation energy: −0.940 eV per atom, from fcc Pb (space group Fm-3m) and O₂ molecules.", "Magnetism: no moments survive from a start with parallel spins.", "Band gap (PBE): 1.05 eV, indirect, from a point near k = (0.06, 0.19, −0.06) to the zone-boundary point k = (0.5, 0, 0). The least direct gap is 1.15 eV, at the zone-boundary point k = (0.5, 0, 0). Spin–orbit coupling, which is left out, may narrow or close this gap. In our tests on 186 insulators with lead, pooled over methods from PBE and r²SCAN to hybrids and G₀W₀, it took 0.3 eV off the gap in the median, and up to 1.4. Here k is in the reciprocal axes of the conventional cell."]}, "run_times": {"this_calculation": ["PBE single point, 2 runs (20 atoms): 21 s (36 k-points, spin-polarised) and 26 s (120 k-points) on 4 vCPUs (AMD EPYC).", "PBE relaxation (20 atoms, 36 k-points, 8 steps): 8 s on 16 vCPUs (AMD EPYC).", "PBE single point with band energies (20 atoms, 36 k-points, bands at 94 k-points): 21 s on 16 vCPUs (Intel Xeon).", "PBE single point with band energies (20 atoms, 36 k-points, bands at 43 k-points): 38 s on 4 vCPUs (AMD EPYC).", "Together these used 13 vCPU-minutes."]}}